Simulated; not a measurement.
{"formula": "Cu2CdGeS4", "space_group": "Pmn2_1", "property": "relaxed structure and ground state", "method": {"name": "rev-vdW-DF2", "program": "VASP 6.6.1", "in_general": "The crystal is relaxed with density functional theory in VASP, a plane-wave PAW code, using rev-vdW-DF2, a nonlocal van der Waals functional, with spin. DFT starts from a learned potential's guess (PET-MAD or PET-OMat) where that lies near the starting structure, and from the starting structure too where the guess goes far. A few collinear magnetic orders are tried wherever a moment survives, and the relaxation keeps the starting symmetry unless such an order lowers it. All this is at 0 K, for perfectly ordered crystals, without zero-point energy, spin–orbit coupling or a Hubbard U. VASP gives the energies, forces and stresses, and our own optimiser moves the atoms and the cell, with the stress corrected for the finite cutoff."}, "structure": {"cell": {"a": 7.722, "b": 6.562, "c": 6.32}, "sites": [["Cu", "4b", 0.2489, 0.1724, 0], ["Cd", "2a", 0, 0.3434, 0.4974], ["Ge", "2a", 0, 0.6764, 0.995], ["S", "2a", 0, 0.3423, 0.9004], ["S", "2a", 0, 0.705, 0.3537], ["S", "4b", 0.2319, 0.8457, 0.8622]], "relaxed_in": "rev-vdW-DF2", "starting_structure": "a measured one from the Crystallography Open Database", "before_relaxation": {"space_group": "Pmn2_1", "cell": {"a": 7.692, "b": 6.555, "c": 6.299}, "sites": [["Cu", "4b", 0.248, 0.176, 0], ["Cd", "2a", 0, 0.348, 0.495], ["Ge", "2a", 0, 0.679, 0.99], ["S", "2a", 0, 0.351, 0.894], ["S", "2a", 0, 0.699, 0.338], ["S", "4b", 0.226, 0.844, 0.859]]}}, "values": {"volume_Å3_per_atom": 20.02, "density_g_per_cm3": 4.57, "formation_energy_eV_per_atom": -0.445, "band_gap_eV": 0.34, "least_direct_gap_eV": 0.34, "magnetic_order": "none"}, "measured": ["Measured at an unlisted temperature: a = 7.692 Å, b = 6.555 Å and c = 6.299 Å (Parthé et al., Acta Crystallographica B 25, 1164, 1969; COD 2107119). The relaxed volume is 0.8% larger. In the measured cell, the relaxed fractional coordinates put every atom within 0.09 Å of its measured place."], "notes_on_the_results": {"notes": ["Relaxed Cu₂CdGeS₄: space group Pmn2_1, 16 atoms in the primitive cell, 20.02 Å³ per atom, 4.57 g/cm³", "Neighbours: Cu has 4 S at 2.29 to 2.32 Å [CuS₄ tetrahedron, angles 103 to 115°]. Cd has 4 S (1 at 2.54, 1 at 2.55 and 2 at 2.56 Å) [CdS₄ tetrahedron]. Ge has 4 S (3 at 2.27 and 1 at 2.28 Å) [GeS₄ tetrahedron, angles 104 to 112°]. S1 has 1 Ge at 2.27 Å, 2 Cu at 2.31 Å and 1 Cd at 2.55 Å. S2 has 1 Ge at 2.28 Å, 2 Cu at 2.29 Å and 1 Cd at 2.54 Å. S3 has 1 Ge at 2.27 Å, 2 Cu at 2.30 and 2.32 Å and 1 Cd at 2.56 Å. The shortest Cu–Cd distance is 3.72 Å, Cu–Ge 3.78 Å, Cd–Ge 3.83 Å and Cu–Cu 3.84 Å.", "Formation energy: −0.445 eV per atom, from fcc Cu (space group Fm-3m), hcp Cd (space group P6_3/mmc), Ge (space group Fd-3m) and orthorhombic S₈ (space group Fddd).", "Magnetism: no moments survive from a start with parallel spins.", "Band gap (rev-vdW-DF2): 0.34 eV, direct, at Γ."]}, "run_times": {"this_calculation": ["VASP, rev-vdW-DF2 single point, 3 runs (16 atoms): from 62 s (3×3×3 k-mesh, spin-polarised, light settings) to 1.7 min (64 k-points) on 32 vCPUs, summing to 4.2 min.", "The learned potential PET-OMat, finite-difference Hessian to precondition DFT's relaxation (16 atoms): 9 s on 4 vCPUs (Intel Xeon).", "VASP, rev-vdW-DF2 relaxation (16 atoms, 36 k-points, 3 steps): 2.4 min on 32 vCPUs (Intel Xeon).", "VASP, rev-vdW-DF2 single point with band energies (16 atoms, 72 k-points, bands at 99 k-points): 3.0 min on 32 vCPUs (AMD EPYC).", "Together these used 5.2 vCPU-hours."]}}